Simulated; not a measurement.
{"formula": "La3Au7Ge4", "space_group": "C2/m", "property": "relaxed structure and formation energy", "method": {"name": "r²SCAN", "program": "our DFT code", "known_error": "On alloys and other crystals with few anions or none in our tests, it missed measured formation enthalpies by 0.05 eV per atom and volumes by 1.5% on average. Its competing phases and elements may have used any of our builds. Put on one zero, their energies agreed within 0.13 meV per atom in nine of ten, but about one magnetic run in fifty ended in another state."}, "notes": ["A learned potential took the relaxation's first steps, and DFT finished it. No distortion of lower symmetry was looked for, except any that an order of spins or orbitals brings, so the crystal may be unstable against one.", "The values with spin–orbit coupling rest on a further run, with no atom moved. All the others leave it out. In our tests on six compounds, our DFT code and VASP differed by 0.01 eV per atom on average in the coupling's effect on the formation energy.", "The hull is built from a list of measured and predicted phases of these elements, in the same method. Most of those were relaxed by a learned potential and then loosely by DFT, which in a few left the potential's cell as it was.", "In our tests the cohesive energies of 22 transition metals missed by 0.4 eV per atom on average, and a compound carries its elements' errors in proportion.", "The states at the Fermi level are averaged over about 0.1 eV.", "A label such as La1 counts that element's sites, in the structure's order.", "The formation energy is relative to double hcp La, fcc Au and diamond Ge.", "Our list of phases has no other structure of this formula, so none was compared."], "values": {"formation_energy_eV_per_atom": -0.658, "energy_above_hull_meV_per_atom": 30, "cohesive_energy_eV_per_atom": 4.32, "band_gap_eV": 0.0, "states_at_fermi_level_per_eV_per_atom": 0.35, "unenhanced_sommerfeld_coefficient_mJ_per_K2_per_mol_of_atoms": 0.84, "density_g_per_cm3": 11.79, "volume_Å3_per_atom": 20.99, "magnetic_order": "none", "formation_energy_with_spin_orbit_eV_per_atom": -0.673, "band_gap_with_spin_orbit_eV": 0.0, "states_at_fermi_level_with_spin_orbit_per_eV_per_atom": 0.35, "dimensions_of_bonding": 3, "is_polar": false, "nearest_neighbours_Å": {"Au–Ge": 2.58, "La–Ge": 3.17, "La–Au": 3.18}, "neighbours": {"La1": "10 Au (2 at 3.24, 4 at 3.44 and 4 at 3.63 Å) and 6 Ge (2 at 3.26 and 4 at 3.41 Å)", "La2": "6 Ge (4 at 3.17 to 3.18 and 2 at 3.66 to 3.69 Å) and 10 Au at 3.18 to 3.51 Å", "Au1": "2 Ge at 2.76 Å, 6 Au (4 at 3.02 and 2 at 3.04 Å) and 4 La at 3.40 Å", "Au2": "3 Ge (2 at 2.62 and 1 at 2.74 Å), 3 Au (2 at 2.92 and 1 at 3.04 Å) and 4 La (1 at 3.24, 2 at 3.29 and 1 at 3.37 Å)", "Au3": "4 Ge (1 at 2.58, 2 at 2.68 and 1 at 2.83 Å), 1 Au at 2.80 Å and 5 La (2 at 3.26, 2 at 3.44 and 1 at 3.51 Å)", "Au4": "3 Ge (1 at 2.69 and 2 at 2.93 Å), 5 Au (1 at 2.80, 2 at 2.92 and 2 at 3.02 Å) and 4 La (1 at 3.18, 1 at 3.34 and 2 at 3.63 Å)", "Ge1": "6 Au at 2.68 to 2.93 Å and 4 La (2 at 3.17, 1 at 3.26 and 1 at 3.66 Å)", "Ge2": "5 Au at 2.58 to 2.74 Å and 4 La (2 at 3.18 and 2 at 3.41 Å) [1 more La at 3.69 Å]"}, "shortest_distances_of_other_pairs_Å": {"Ge–Ge": 3.97}, "lowest_mixture_of_other_formulas": [{"formula": "LaAu2Ge2", "space_group": "I4/mmm", "share_of_atoms": 0.588, "formation_energy_eV_per_atom": -0.643, "structure_is_by_analogy": true}, {"formula": "La14Au51", "space_group": "P-6", "share_of_atoms": 0.273, "formation_energy_eV_per_atom": -0.712, "structure_is_from": "the Materials Project"}, {"formula": "La3Au4Ge4", "space_group": "C2/m", "share_of_atoms": 0.139, "formation_energy_eV_per_atom": -0.829, "structure_is_from": "Alexandria"}], "energy_above_that_mixture_meV_per_atom": 30}, "structure": {"cell": {"a": 16.578, "b": 4.475, "c": 9.754, "beta": 125.68}, "sites": [["La", "2a", 0, 0, 0], ["La", "4i", 0.3099, 0, 0.3082], ["Au", "2c", 0, 0, 0.5], ["Au", "4i", 0.1465, 0, 0.4084], ["Au", "4i", 0.3338, 0, 0.974], ["Au", "4i", 0.4906, 0, 0.6978], ["Ge", "4i", 0.1306, 0, 0.8481], ["Ge", "4i", 0.3318, 0, 0.7073]], "relaxed_in": "r²SCAN", "before_relaxation": {"source": "a calculated one from the Alexandria database", "space_group": "C2/m", "cell": {"a": 16.622, "b": 4.532, "c": 9.772, "beta": 125.41}, "sites": [["La", "2a", 0, 0, 0], ["La", "4i", 0.3099, 0, 0.3104], ["Au", "2c", 0, 0, 0.5], ["Au", "4i", 0.1467, 0, 0.4098], ["Au", "4i", 0.3303, 0, 0.9714], ["Au", "4i", 0.4925, 0, 0.701], ["Ge", "4i", 0.1298, 0, 0.8479], ["Ge", "4i", 0.3327, 0, 0.7081]]}}, "notes_on_the_results": {"notes": ["The relaxed crystal is itself among the listed phases, one from Alexandria.", "No lower state came from starting with parallel or opposed spins."]}, "run_times": {"relaxation_and_ground_state": ["The learned potential PET-MAD, first guess at the structure, which DFT may not use (14 atoms): 12 s on 4 vCPUs (Intel Xeon).", "Our DFT code, r²SCAN single point, 2 runs (14 atoms): 18 s (135 k-points, light settings) and 23 s (40 k-points, spin-polarised) on 4 vCPUs (AMD EPYC).", "Our DFT code, r²SCAN single point, 13 runs: from 8 s (14 atoms, 160 k-points, light settings) to 39 s (28 atoms, 72 k-points, spin-polarised, light settings) on 16 vCPUs (AMD EPYC), summing to 4.5 min.", "Our DFT code, r²SCAN relaxation (14 atoms, 135 k-points, 6 steps): 21 s on 16 vCPUs (AMD EPYC).", "Our DFT code, r²SCAN single point with band energies (14 atoms, 144 k-points, bands at 218 k-points): 29 s on 16 vCPUs (AMD EPYC).", "Our DFT code, r²SCAN single point with density of states (14 atoms, 81 k-points, 648-point k-mesh for the density of states): 26 s on 16 vCPUs (AMD EPYC).", "Our DFT code, r²SCAN+SOC single point with density of states (14 atoms, 81 k-points, 648-point k-mesh for the density of states): 83 s on 16 vCPUs (AMD EPYC).", "Together these used 2.0 vCPU-hours."]}}